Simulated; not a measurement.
{"material": "amorphous C₆₄H₃₆ at 2.627 g/cm³", "nominal_atomic_percent": {"C": 64.0, "H": 36.0}, "how_its_cells_were_made": "Learned potentials (NEPs) cooled 6 melts of about 133 atoms (starting temperature 4000 K) at 8.8 to 140 K/ps, at the stated density. Of several coolings of each, the amorphous one of lowest energy was annealed by the learned potential PET-MAD. The amorphous ones were 6 from NEP89. VASP, in r²SCAN+rVV10 without spin, then relaxed each glass's atoms at 0 K. Springs hindered gas molecules from forming while it was hot. The density is an input. So fast a quench leaves far more dangling bonds than a real film has, and the composition may really crystallise or unmix.", "cell": "Number 5 of 6. One cell's values scatter about the glass's.", "atoms_in_the_cell": {"C": 86, "H": 48}, "structure": {"method": "A learned potential's quench, last relaxed in r²SCAN+rVV10 by our DFT code.", "cubic_cell_side_angstrom": 8.809, "positions_angstrom": {"C": [[3.64, 5.11, 4.71], [8.26, 4.76, 0.15], [6.59, 2.73, 3.85], [8.67, 1.48, 2.28], [4.34, 0.51, 3.78], [5.73, 2.45, 1.61], [3.34, 0.11, 8.67], [0.62, 4.21, 8.37], [8.57, 0.33, 0.17], [7.88, 0.67, 5.76], [7.91, 3.45, 3.68], [2.59, 2.75, 4.88], [4.82, 7.44, 5.59], [8.29, 1.87, 8.57], [8.08, 5.59, 6.85], [0.56, 2.66, 1.6], [0.45, 4.61, 6.82], [3.24, 8.3, 7.27], [5.02, 1.85, 5.72], [1.96, 6.97, 4.34], [5.26, 4.72, 8.73], [1.66, 4.91, 1.69], [2.55, 5.63, 3.88], [3.7, 3.45, 1.01], [8.22, 7.8, 3.85], [5.12, 3.22, 0.52], [4.87, 7.11, 2.88], [7.77, 4.83, 4.24], [4.45, 7.29, 1.41], [4.08, 4.94, 8.17], [6.62, 8.77, 6.06], [0.24, 2.7, 4.34], [8.54, 3.7, 2.32], [2.59, 1.31, 5.17], [7.19, 7.04, 4.71], [7.67, 8.13, 2.43], [3.11, 7.96, 1.01], [3.93, 4.49, 2.07], [6.22, 5.85, 8.58], [1.78, 6.35, 8.34], [6.15, 1.03, 1.48], [0.64, 2.74, 0.05], [2.72, 6.84, 7.16], [2.65, 3.06, 7.53], [6.94, 7.7, 7.11], [0.33, 1.37, 3.67], [5.54, 0.76, 6.61], [0.52, 6.82, 3.83], [3.03, 4.06, 8.6], [1.77, 6.72, 5.91], [7.39, 8.31, 8.51], [1.48, 3.44, 4.02], [1.4, 4.84, 4.44], [6.05, 7.96, 4.9], [5.21, 2.49, 8.09], [2.83, 3.41, 6.24], [3.07, 4.83, 6.04], [1.72, 2.06, 8.03], [7.87, 4.71, 1.53], [5.04, 6.31, 6.51], [0.22, 5.54, 4.04], [3.76, 5.76, 7.02], [2.83, 5.42, 2.39], [7.66, 6.72, 6.19], [1.83, 4.9, 0.16], [4.32, 8.65, 6.28], [7.5, 5.41, 8.12], [3.99, 0.85, 5.16], [6.75, 5.83, 3.96], [5.78, 3.2, 2.73], [1.24, 3.66, 2.44], [5.5, 8.44, 3.54], [5.95, 2.93, 5.18], [3.7, 1.11, 2.79], [1.1, 8.63, 8.61], [5.17, 4.55, 2.64], [2.11, 0.9, 0.03], [5.74, 6.91, 7.64], [1.57, 5.22, 5.91], [5.66, 5.82, 3.18], [1.74, 7.41, 0.53], [5.79, 1.2, 7.97], [8.69, 0.16, 1.69], [8.69, 0.23, 4.56], [6.41, 0.12, 2.51], [6.37, 0.51, 0.13]], "H": [[5.71, 3.12, 7.37], [7.98, 1.96, 7.54], [2.99, 6.38, 1.99], [0.86, 7.25, 6.18], [2.06, 1.2, 1.07], [4.52, 5.67, 4.73], [8.53, 0.57, 6.61], [7.66, 1.78, 2.23], [2.13, 0.66, 4.47], [1.12, 7.09, 1.36], [1.05, 8.41, 7.55], [6.72, 1.66, 3.72], [7.48, 2.28, 0.33], [0.17, 2.57, 5.41], [4.23, 0.67, 8.81], [4.35, 2.46, 6.29], [5.65, 5.52, 6.08], [2.47, 7.88, 4.03], [0.84, 8.56, 1.95], [7.65, 1.71, 5.7], [6.32, 6.26, 0.77], [3.94, 7.04, 3.4], [3.18, 2.57, 1.34], [7.67, 4.67, 5.31], [2.86, 1.75, 2.92], [3.96, 4.21, 4.26], [2.81, 8.54, 1.87], [4.18, 2.4, 7.75], [7.97, 5.7, 1.95], [1.36, 1.17, 3.44], [6.72, 3.08, 5.95], [4.04, 7.22, 4.9], [3.52, 2.88, 4.34], [7.45, 7.44, 0.32], [4.06, 1.01, 1.8], [5.07, 7.58, 8.14], [5.43, 3.88, 5.19], [7.53, 7.16, 1.96], [0.89, 5.63, 1.88], [4.5, 6.34, 0.93], [1.15, 1.71, 7.17], [0.13, 3.69, 6.37], [2.4, 8.8, 6.85], [5.21, 7.91, 0.96], [0.78, 6.4, 7.94], [6.82, 4.51, 1.55], [0.8, 8.72, 5.03], [2.08, 1.14, 6.09]]}}, "density": {"method": "It's an input.", "g_per_cm3": 2.63}, "pressure": {"method": "The static pressure at that density, in r²SCAN+rVV10 by our DFT code.", "known_error": "It was within 1.5 GPa of VASP's in 19 films. It depends on the quench, and isn't a prediction of a deposited film's stress.", "caution": "Some of these results are doubtful; see the notes after them.", "gpa": 31.1, "notes_on_the_results": {"caution": ["At this density the quenched network is strongly compressed, so the values below aren't those of a film that is free of stress."]}}, "thermal_conductivity": {"method": "Calculated by the harmonic theory of Allen and Feldman, in r²SCAN+rVV10 without spin, by our plane-wave PAW DFT code. That relaxed the cell's atoms again at its volume, to 0.003 eV/Å, and found its force constants by perturbation theory, at 500 eV and the k-point (¼, ¼, ¼). They were interpolated to 4×4×4 wavevectors, with the long-ranged forces of the Born charges. A mode's diffusivity sums its couplings to the others by the heat flux, and we gave that sum's delta function a Gaussian's standard deviation of 2.8 meV, which is four spacings of the lower half of the modes. The modes have Bose–Einstein statistics, and the structure is frozen at every temperature. Anharmonicity, the long free paths of sound waves, any electrons' heat and a film's interfaces are left out.", "known_error": "It failed its check, and can read far too low. For 17 films of silicon nitride, silicon and carbon at room temperature, it gave a median 0.7 of the measured value, and 0.4 to 1.0 for eight in ten. It told them apart no better than one constant does. Hydrogenated silicon came out at a third of the measured value, and a bulk diamond-like carbon at under a tenth. Three carbon films read 0.8 to 1.5 at room temperature, and 0.4 to 0.9 at 100 K.", "cautions": ["Some of these results are doubtful; see the notes after them."], "at_300_k_w_per_m_k": 1.69, "along_x_y_and_z_at_300_k_w_per_m_k": [1.55, 1.76, 1.77], "by_temperature_w_per_m_k": {"100 K": 0.421, "150 K": 0.776, "200 K": 1.12, "250 K": 1.43, "300 K": 1.69, "400 K": 2.11, "500 K": 2.39, "600 K": 2.59}, "notes_on_the_results": {"cautions": ["In this cell, halving or doubling the Gaussian changes the value at 300 K by 15%.", "In this cell, halving or doubling the Gaussian changes the value at 100 K by 44%."]}}, "dielectric_response": {"method": "Perturbation theory in r²SCAN+rVV10 by our DFT code, on a shifted 2×2×2 mesh, with the ions' part from the harmonic modes at Γ. One soft mode can dominate that part in a cell.", "known_error": "These weren't checked against measurements, and defect levels in a quenched cell's gap can inflate them. In 16 cells the electronic constant was a median 7% above that of a method in VASP, and the static one 11%.", "electronic_dielectric_constant": 5.73, "static_dielectric_constant": 5.93, "mean_born_charges_e": {"C": -0.03, "H": 0.05}}, "run_times": ["r²SCAN+rVV10 relaxation, perturbation theory with a field and Allen–Feldman sums in our DFT code (134 atoms): 491 s on 16 vCPUs (AMD EPYC)."]}